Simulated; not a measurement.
{"formula": "Pd2MoO6", "space_group": "P4_2/mnm", "property": "electric field gradients and quadrupole couplings", "method": {"name": "r²SCAN", "program": "dft", "known_error": "In our tests on 74 crystals, none a known magnet or with a U, 83 quadrupole couplings lay typically 10% from the measured ones, but small ones can be far off, and in four salts with nearly degenerate d orbitals Fe's Mössbauer splittings were mostly 1.6 to 3 times too large."}, "notes": ["The gradients are for atoms at rest. Vzz is the tensor's principal value of largest size. A coupling is the size of eQVzz/h, for the isotope's tabulated quadrupole moment Q (Stone, IAEA, INDC(NDS)-0833, 2021). A site's number counts its element's sites in the structure's order.", "The gradients are those of the magnetic state, whose order, uneven filling of the orbitals or slight distortion can give a site a gradient or an asymmetry that the structure's symmetry forbids. Where it makes a site's atoms differ, the largest is given. An NQR line leaves out the hyperfine field of that order, which would split it.", "The remaining notes are on the crystal's structure and ground state.", "r²SCAN can choose the wrong magnetic order, or give one to a crystal that really has none."], "caution": "The crystal's structure or ground state is in some doubt; see the notes after the results.", "structure": {"cell": {"a": 4.663, "c": 9.233}, "sites": [["Pd", "4e", 0, 0, 0.3331], ["Mo", "2a", 0, 0, 0], ["O", "4f", 0.297, 0.297, 0], ["O", "8j", 0.3114, 0.3114, 0.3407]], "relaxed_in": "r²SCAN", "starting_structure": "a calculated one from the Alexandria database"}, "values": {"sites": {"Pd": {"Vzz_1e21_V_per_m2": null}, "Mo": {"Vzz_1e21_V_per_m2": -11.6, "asymmetry": 0.24, "isotope": "95Mo", "quadrupole_coupling_size_MHz": 6.16, "highest_NQR_line_MHz": 1.83}, "O1": {"Vzz_1e21_V_per_m2": -10.8, "asymmetry": 0.27, "Vzz_axis": "at right angles to c", "isotope": "17O", "quadrupole_coupling_size_MHz": 6.67, "highest_NQR_line_MHz": 1.97}, "O2": {"Vzz_1e21_V_per_m2": 11.1, "asymmetry": 0.68, "Vzz_axis": "at 81° to its shortest bond (to Mo)", "isotope": "17O", "quadrupole_coupling_size_MHz": 6.87, "highest_NQR_line_MHz": 1.92}}}, "ground_state": {"method": "r²SCAN", "program": "dft", "energy_above_hull_meV_per_atom": 95, "magnetic_order": "antiferromagnetic"}, "notes_on_the_results": {"notes": ["In 10²¹ V/m², Vzz comes out as −7.59 (asymmetry 0.13) at Pd. That isn't given as a value, since it's what is left of large parts that cancel, on which our codes have disagreed.", "By Löwdin's projections, O1's p orbital along the axis of Vzz holds 1.78 electrons, and the two across it 1.55 each on average; O2's p orbital along the axis of Vzz holds 1.45 electrons, and the two across it 1.69 each on average. These counts move charge from anions to cations, so they compare only between sites with like neighbours, and to about 0.03 electron. In our tests such counts followed large changes of a gradient, but not always those of about 10%.", "The remaining notes are on the crystal's structure and ground state.", "Without a U, the gap in r²SCAN of a compound with moments on an open d shell can be several times too narrow."]}, "run_times": {"this_property": ["r²SCAN single point with electric field gradients (18 atoms, 192 k-points, spin-polarised): 2.0 min on 4 vCPUs (Intel Xeon).", "r²SCAN single point (18 atoms, 192 k-points, spin-polarised): 2.9 min on 4 vCPUs (Intel Xeon).", "Together these used 20 vCPU-minutes."]}}